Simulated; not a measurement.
{"formula": "KEuP4O12", "space_group": "P2_1", "property": "magnetic ground state among collinear orders", "method": {"name": "r²SCAN", "program": "dft", "known_error": "On compounds whose moments are Eu's in our tests, it told rightly whether a magnet has a net moment or is an antiferromagnet in 40 of 65, gave a net moment to 25 of the 51 antiferromagnets, and gave moments to all 6 that have no magnetic order. Its competing phases and elements may have used any of our builds. Put on one zero, their energies agreed within 0.13 meV per atom in nine of ten, but about one magnetic run in fifty ended in another state."}, "notes": ["The moments are spins alone, and a site's is that within a sphere whose radius is about 0.4 of its atom's shortest bond.", "r²SCAN puts Eu's filled 4f levels too high, which narrows the gap of a compound of divalent Eu or closes it, and its volume can be 5% too small. It also binds trivalent Eu too weakly, by about 0.6 eV for each Eu atom beyond its usual error, in our test against measurement.", "Beside the open 4f shell of trivalent Ce, Eu or Yb, the gap in r²SCAN usually opens at the 4f levels, and was 4 to 8 times too narrow in our tests on five oxides."], "caution": "Some of these results are doubtful; see the notes after them.", "values": {"magnetic_order": "ferromagnetic", "kind_of_order_is_decided_in_this_method": false, "net_moment_μB_per_formula_unit": 6.0, "magnetisation_T": 0.29, "site_moments_μB": {"Eu": 5.94}, "list_of_orders": [{"order": "parallel spins", "energy_meV_per_magnetic_atom": 0}, {"order": "spins opposed in all of the Eu–Eu pairs at 6.61 Å, all at 6.84 Å and none at 6.93 Å", "energy_meV_per_magnetic_atom": 0.3}, {"order": "spins opposed in none of the Eu–Eu pairs at 6.61 Å, all at 6.84 Å and none at 6.93 Å", "energy_meV_per_magnetic_atom": 0.3}, {"order": "spins opposed in none of the Eu–Eu pairs at 6.61 Å, all at 6.84 Å and all at 6.93 Å", "energy_meV_per_magnetic_atom": 0.3}]}, "structure": {"cell": {"a": 7.264, "b": 8.415, "c": 7.948, "beta": 91.8}, "sites": [["K", "2a", 0.231, 0.0087, 0.2799], ["Eu", "2a", 0.2645, 0.6928, 0.7556], ["P", "2a", 0.0646, 0.0701, 0.9031], ["P", "2a", 0.1185, 0.441, 0.3988], ["P", "2a", 0.3999, 0.2737, 0.8991], ["P", "2a", 0.5003, 0.0437, 0.6202], ["O", "2a", 0.0313, 0.2867, 0.3525], ["O", "2a", 0.0401, 0.5787, 0.2768], ["O", "2a", 0.0699, 0.6, 0.9626], ["O", "2a", 0.1104, 0.4985, 0.5753], ["O", "2a", 0.1821, 0.9268, 0.9274], ["O", "2a", 0.1876, 0.226, 0.8813], ["O", "2a", 0.3312, 0.9433, 0.613], ["O", "2a", 0.3275, 0.4302, 0.3441], ["O", "2a", 0.4168, 0.434, 0.8232], ["O", "2a", 0.4678, 0.2453, 0.0755], ["O", "2a", 0.468, 0.6457, 0.5297], ["O", "2a", 0.491, 0.6479, 0.2127]], "relaxed_in": "r²SCAN", "starting_structure": "a calculated one from the Materials Project"}, "ground_state": {"method": "r²SCAN", "program": "dft", "energy_above_hull_meV_per_atom": 0}, "notes_on_the_results": {"notes": ["By their coarse meshes of k-points, the list's energies can be several meV off.", "The lowest orders that were compared lie within 1 meV per magnetic atom of each other, so in this method the crystal would order only below about 10 K, if at all, unless other pairs of spins couple more strongly.", "Its Eu has a moment of about 6 μB, which marks it as trivalent, or nearly so. The real trivalent ion has no moment in its ground state, since its orbital moment, which is left out here, cancels its spin. r²SCAN also puts its one empty majority-spin 4f level at or just above the Fermi level, which closes any real gap or makes it far too narrow.", "The magnetic order is undecided, since the lowest states are too close to rank with confidence. One of them has opposed spins and no net moment, and the values are for another.", "This is the lowest state found from ten collinear starts. The list's distances and energies, per Eu, are from rougher runs with fewer k-points, on the structure relaxed from parallel spins. With the full k-points, and relaxed only where that promised a gain, the best other state of short period (spins opposed in none of the pairs at 6.61 Å, all at 6.84 Å and none at 6.93 Å) lies 0.3 meV per Eu higher. An order that turns over less often, as with two layers up and two down, or unevenly, as with one spin in four, lies closer to parallel spins, at +0.3 meV per Eu with the full k-points, but isn't counted as the best other state. In the rougher runs, an opposed order at +0.6 meV per Eu has a gap in r²SCAN that is 0.06 eV wider than parallel spins'. The list leaves out further states, from +0.3 up."]}}